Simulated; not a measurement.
{"formula": "SmCrTeO6", "space_group": "P-31c", "property": "band gap", "method": {"name": "HSE06, without phonons or spin–orbit coupling, but for the values that name the coupling", "program": "our DFT code", "known_error": "In our tests on 44 magnetic insulators of 3d metals, HSE06 missed the measured gap, mostly an edge of absorption, by 0.7 eV on average, and was usually too wide."}, "notes": ["Whether the gap is direct is judged in the zone of the magnetic cell, which is twice as large as the crystal's primitive cell and folds its bands.", "Real 4f levels can lie within the gap, and absorb light below it.", "Excitations within a partly filled d shell can absorb light far below this gap.", "That is with the moments along c, and is only an estimate, since a magnet's band edges may be other states in the two methods.", "The remaining notes are on the crystal's structure and ground state.", "Sm is calculated as trivalent, with its 4f electrons held in the core, so their moment and levels are left out. Its PAW file is pslibrary's, regenerated with an added f projector that was set by agreement with VASP.", "Sm's empty 4f level may really lie below the conduction band, and narrow the gap.", "The ground state's values with spin–orbit coupling are our DFT code's without it, plus the changes that VASP finds in r²SCAN+U, since our DFT code can't add it with our PAW files that hold 4f electrons in the core.", "r²SCAN+U can choose the wrong magnetic order, or give one to a crystal that really has none."], "structure": {"cell": {"a": 5.144, "c": 10.007}, "sites": [["Sm", "2b", 0, 0, 0], ["Cr", "2c", "1/3", "2/3", 0.25], ["Te", "2d", "2/3", "1/3", 0.25], ["O", "12i", 0.009, 0.3702, 0.6427]], "relaxed_in": "r²SCAN+U (U = 1 eV on Cr)", "starting_structure": "a calculated one from the Materials Project"}, "values": {"band_gap_eV": 4.48, "gap_type": "indirect", "least_direct_gap_eV": 4.63, "band_gap_with_spin_orbit_eV": 4.48, "sizes_of_the_largest_moments_within_atomic_spheres_μB": {"Cr": 2.45}}, "ground_state": {"method": "r²SCAN+U", "program": "our DFT code", "energy_above_hull_meV_per_atom": 0, "band_gap_eV": 3.19, "band_gap_with_spin_orbit_eV": 3.19, "magnetic_order_without_4f_moments": "antiferromagnetic"}, "notes_on_the_results": {"notes": ["Spin–orbit coupling doesn't change the gap in VASP's r²SCAN+U on this structure, and so is taken not to change HSE06's."]}, "run_times": {"this_property": ["Our DFT code, HSE06 single point with band energies (36 atoms, 18 k-points, bands at 7 k-points, spin-polarised): 15 min on 16 vCPUs (AMD EPYC)."]}}